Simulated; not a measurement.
{"formula": "LiNbO3", "space_group": "P2_1/c", "property": "Bader charges", "method": {"name": "r²SCAN, with Bader's analysis of the density", "program": "our DFT code", "known_error": "In our tests on over 100 crystals, our DFT code's and VASP's mean charges of an element differed by 0.01 e in the median, and by about 0.3 e at most, in perchlorates, where our DFT code's match a calculation with all the electrons."}, "notes": ["Sites are numbered by element in the order of the structure's list, and are given only where an element's atoms differ by 0.05 e or more.", "A Bader charge is not an oxidation state: in a salt it's usually smaller, and in an alloy it also counts how the atoms share the space.", "Our own script averages the atoms' charges, and gives any maximum of the density on a bond between two like atoms of a non-metal or metalloid to those atoms.", "The remaining notes are on the crystal's structure and ground state.", "A real form can lie above another if it is made at high pressure or temperature. DFT can also misrank two forms, as r²SCAN puts rutile above anatase, and hcp Co above bcc.", "In a wide-gap oxide of Ti, V, Nb, Ta, Mo or W, the gap in r²SCAN is typically 0 to 15% below the measured edge of absorption, by our tests."], "structure": {"cell": {"a": 6.2, "b": 8.199, "c": 9.443, "beta": 90.13}, "sites": [["Li", "4e", 0.0185, 0.1861, 0.4812], ["Li", "4e", 0.274, 0.1146, 0.731], ["Nb", "4e", 0.2376, 0.0011, 0.2429], ["Nb", "4e", 0.4978, 0.6979, 0.4984], ["O", "4e", 0.0097, 0.0308, 0.6604], ["O", "4e", 0.1984, 0.1592, 0.0977], ["O", "4e", 0.2315, 0.687, 0.6046], ["O", "4e", 0.3184, 0.1932, 0.3656], ["O", "4e", 0.434, 0.6313, 0.8749], ["O", "4e", 0.4372, 0.514, 0.3697]], "relaxed_in": "r²SCAN", "starting_structure": "a calculated one from the Alexandria database"}, "values": {"mean_charges_e": {"Li": 0.91, "Nb": 2.85, "O": -1.25}, "charges_of_unlike_sites_e": {"O1": -1.23, "O2": -1.25, "O3": -1.24, "O4": -1.28, "O5": -1.22, "O6": -1.3}, "mean_basin_volumes_Å3": {"Li": 3.2, "Nb": 9.3, "O": 15.8}}, "ground_state": {"method": "r²SCAN", "program": "our DFT code", "energy_above_hull_meV_per_atom": 29, "magnetic_order": "none"}, "notes_on_the_results": {"notes": ["The remaining notes are on the crystal's structure and ground state.", "The crystal lies 29 meV per atom above another structure of this formula, a measured one (COD 2101175) in space group R3c."]}, "run_times": {"this_property": ["Our DFT code, r²SCAN single point with Bader charges (40 atoms, 72 k-points): 23 s on 16 vCPUs (AMD EPYC)."]}}